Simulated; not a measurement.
{"formula": "NiRh6Ir5", "space_group": "Cmmm", "property": "magnetic ground state among collinear orders", "method": {"name": "r²SCAN", "program": "dft", "known_error": "On metals of V to Ni other than oxides and halides in our tests, it told rightly whether a magnet has a net moment or is an antiferromagnet in 82 of 96, made strong magnets' net moments 14% too large on average, and gave moments to 13 of 22 that have no magnetic order. Its competing phases and elements may have used any of our builds. Put on one zero, their energies agreed within 0.13 meV per atom in nine of ten, but about one magnetic run in fifty ended in another state."}, "notes": ["The values leave out spin–orbit coupling."], "caution": "Some of these results are doubtful; see the notes after them.", "structure": {"cell": {"a": 3.795, "b": 11.385, "c": 7.603}, "sites": [["Ni", "2a", 0, 0, 0], ["Rh", "4l", 0, 0.5, 0.2502], ["Rh", "8n", 0, 0.1653, 0.248], ["Ir", "2d", 0, 0, 0.5], ["Ir", "4i", 0, 0.3326, 0], ["Ir", "4j", 0, 0.3317, 0.5]], "relaxed_in": "r²SCAN", "starting_structure": "a calculated one from the Alexandria database"}, "values": {"magnetic_order": "none", "kind_of_order_is_decided_in_this_method": false, "net_moment_μB_per_formula_unit": 0.0, "list_of_orders": [{"order": "spins opposed in all of the Ni–Ni pairs at 6.00 Å and none at 7.60 Å (0.4 μB on Ni)", "energy_meV_per_magnetic_atom": -3.4}, {"order": "no moments", "energy_meV_per_magnetic_atom": 0}]}, "ground_state": {"method": "r²SCAN", "program": "dft", "energy_above_hull_meV_per_atom": 23}, "notes_on_the_results": {"notes": ["By their coarse meshes of k-points, the list's energies can be several meV off.", "The magnetic order is undecided, since the lowest states are too close to rank with confidence. One of them has a net moment of 0.4 μB per formula unit, and the values are for another.", "No state is clearly lower than this one, of those found from 14 collinear starts. The list's distances and energies, per Ni, are from rougher runs with fewer k-points, on the structure relaxed from parallel spins. With the two compared states relaxed and with the full k-points, the lowest of them lies 0.3 meV per Ni below this state, which is too little to count."]}}